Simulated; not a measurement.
{"formula": "Ti2VSi6", "space_group": "C222", "property": "relaxed structure and formation energy", "method": {"name": "r²SCAN", "program": "our DFT code", "known_error": "On alloys and other crystals with few anions or none in our tests, it missed measured formation enthalpies by 0.05 eV per atom and volumes by 1.5% on average. Its competing phases and elements may have used any of our builds. Put on one zero, their energies agreed within 0.13 meV per atom in nine of ten, but about one magnetic run in fifty ended in another state."}, "notes": ["A learned potential took the relaxation's first steps, and DFT finished it. No distortion of lower symmetry was looked for, except any that an order of spins or orbitals brings, so the crystal may be unstable against one.", "The hull is built from a list of measured and predicted phases of these elements, in the same method. Most of those were relaxed by a learned potential and then loosely by DFT, which in a few left the potential's cell as it was.", "In our tests the cohesive energies of 22 transition metals missed by 0.4 eV per atom on average, and a compound carries its elements' errors in proportion.", "The states at the Fermi level are averaged over about 0.1 eV.", "A label such as Si1 counts that element's sites, in the structure's order.", "The formation energy is relative to ω-Ti (lower in r²SCAN than its usual form), bcc V and diamond Si.", "The TiSi₂ in the mixture lies 23 meV per atom below its usual form, which is in space group Fddd (COD 1532210).", "Our list of phases has no other structure of this formula, so none was compared."], "values": {"formation_energy_eV_per_atom": -0.493, "energy_above_hull_meV_per_atom": 27, "cohesive_energy_eV_per_atom": 5.16, "band_gap_eV": 0.0, "states_at_fermi_level_per_eV_per_atom": 0.31, "unenhanced_sommerfeld_coefficient_mJ_per_K2_per_mol_of_atoms": 0.73, "density_g_per_cm3": 4.32, "volume_Å3_per_atom": 13.46, "magnetic_order": "none", "dimensions_of_bonding": 3, "is_polar": false, "nearest_neighbours_Å": {"Si–Si": 2.51, "V–Si": 2.53, "Ti–Si": 2.55}, "neighbours": {"Ti": "10 Si at 2.55 to 2.73 Å, 2 Ti at 3.16 Å and 2 V at 3.18 Å", "V": "10 Si (4 at 2.53, 4 at 2.67 and 2 at 2.71 Å) and 4 Ti at 3.18 Å", "Si1": "5 Si (2 at 2.51, 1 at 2.65 and 2 at 2.70 Å), 2 Ti at 2.55 Å and 3 V (2 at 2.67 and 1 at 2.71 Å)", "Si2": "5 Si at 2.51 to 2.76 Å, 1 V at 2.53 Å and 4 Ti at 2.58 to 2.73 Å"}, "lowest_mixture_of_other_formulas": [{"formula": "TiSi2", "space_group": "Cmcm", "share_of_atoms": 0.667, "formation_energy_eV_per_atom": -0.547, "structure_is_from": "the Materials Project"}, {"formula": "VSi2", "space_group": "P6_222", "share_of_atoms": 0.333, "formation_energy_eV_per_atom": -0.464, "structure_is_from": "the Materials Project"}], "energy_above_that_mixture_meV_per_atom": 27}, "structure": {"cell": {"a": 4.636, "b": 8.073, "c": 6.471}, "sites": [["Ti", "4k", 0.25, 0.25, 0.6658], ["V", "2a", 0, 0, 0], ["Si", "4g", 0, 0.3359, 0], ["Si", "8l", 0.2423, 0.4211, 0.3298]], "relaxed_in": "r²SCAN", "before_relaxation": {"source": "a calculated one from the Alexandria database", "space_group": "C222", "cell": {"a": 4.663, "b": 8.121, "c": 6.503}, "sites": [["Ti", "4k", 0.25, 0.25, 0.6659], ["V", "2a", 0, 0, 0], ["Si", "4g", 0, 0.3354, 0], ["Si", "8l", 0.2425, 0.4208, 0.3301]]}}, "repeats": [{"of": "relaxation and ground state", "report": ["VASP relaxed Ti₂VSi₆ again in r²SCAN, from our DFT code's structure but with its own starting spins, with VASP's own PAW files and energies of the elements. Our DFT code's values are in brackets.", "It has space group C222, with a = 4.634 Å (4.636 Å), b = 8.074 Å (8.073 Å), c = 6.473 Å (6.471 Å), and no atom shifted by more than 0.002 Å within the cell.", "Formation energy: −0.487 eV per atom (−0.493).", "Volume: 13.46 Å³ per atom (13.46).", "Gap: 0.00 eV (0.00)."], "run_times": {"this_calculation": ["The learned potential PET-OMat, finite-difference Hessian to precondition DFT's relaxation, 2 runs (9 atoms): 7 to 11 s each on 4 vCPUs (AMD EPYC)."]}}], "notes_on_the_results": {"notes": ["The relaxed crystal is itself among the listed phases, one from Alexandria.", "No lower state came from starting with parallel or opposed spins."]}, "run_times": {"relaxation_and_ground_state": ["The learned potential PET-OMat, first guess at the structure, which DFT may not use (9 atoms): 8 s on 4 vCPUs (AMD EPYC).", "Our DFT code, r²SCAN single point, 8 runs (9 atoms): from 9 s (384 k-points, light settings) to 20 s (756 k-points) on 4 vCPUs (AMD EPYC), summing to 1.9 min.", "Our DFT code, r²SCAN single point, 4 runs (18 atoms, spin-polarised, light settings): from 16 s to 19 s (both of those: 160 k-points) on 16 vCPUs (AMD EPYC), summing to 70 s.", "Our DFT code, r²SCAN relaxation, 2 runs (9 atoms): 10 s (320 k-points, 6 steps) and 13 s (756 k-points, 5 steps) on 16 vCPUs (AMD EPYC).", "Our DFT code, r²SCAN single point with band energies (9 atoms, 400 k-points, bands at 301 k-points): 10 s on 16 vCPUs (AMD EPYC).", "Together these used 36 vCPU-minutes."]}}